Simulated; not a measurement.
{"formula": "Fe(SeO4)Cl", "space_group": "P4/nmm", "property": "Bader charges", "method": {"name": "r²SCAN+U (U = 2.5 eV on Fe), with Bader's analysis of the density", "program": "our DFT code", "known_error": "In our tests on over 100 crystals, our DFT code's and VASP's mean charges of an element differed by 0.01 e in the median, and by about 0.3 e at most, in perchlorates, where our DFT code's match a calculation with all the electrons."}, "notes": ["A Bader charge is not an oxidation state: in a salt it's usually smaller, and in an alloy it also counts how the atoms share the space.", "Our own script averages the atoms' charges, and gives any maximum of the density on a bond between two like atoms of a non-metal or metalloid to those atoms.", "The remaining notes are on the crystal's structure and ground state.", "In our tests on oxides, the gap in r²SCAN with a U missed measured ones by 0.5 eV on average, and was about as often too wide as too narrow.", "r²SCAN+U can choose the wrong magnetic order, or give one to a crystal that really has none."], "structure": {"origin_choice": 2, "cell": {"a": 6.566, "c": 4.826}, "sites": [["Fe", "2c", 0.25, 0.25, 0.1727], ["Se", "2a", 0.75, 0.25, 0], ["Cl", "2c", 0.25, 0.25, 0.6893], ["O", "8i", 0.25, 0.5518, 0.2076]], "relaxed_in": "r²SCAN+U (U = 2.5 eV on Fe)", "starting_structure": "a calculated one from the Open Quantum Materials Database"}, "values": {"mean_charges_e": {"Fe": 1.95, "Se": 3.05, "Cl": -0.59, "O": -1.1}, "mean_basin_volumes_Å3": {"Fe": 8.0, "Se": 7.8, "Cl": 27.2, "O": 15.2}}, "ground_state": {"method": "r²SCAN+U", "program": "our DFT code", "energy_above_hull_meV_per_atom": 20, "magnetic_order": "antiferromagnetic"}, "run_times": {"this_property": ["Our DFT code, r²SCAN+U single point with Bader charges (28 atoms, 96 k-points, spin-polarised): 42 s on 16 vCPUs (Intel Xeon)."]}}